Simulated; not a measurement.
{"formula": "Li3Ca2TaSe6", "space_group": "C2/m", "property": "electric field gradients and quadrupole couplings", "method": {"name": "r²SCAN", "program": "dft", "known_error": "In our tests on 74 crystals, 83 quadrupole couplings of various elements lay typically 10% from the measured ones, and within 25% four times in five, though small ones can be far off."}, "notes": ["The gradients are for atoms at rest. Vzz is the tensor's principal value of largest size. A coupling is the size of eQVzz/h, for the isotope's tabulated quadrupole moment Q (Stone, IAEA, INDC(NDS)-0833, 2021). A site's number counts its element's sites in the structure's order.", "Spin–orbit coupling is left out, which can move the gradients at and beside Ta. In our tests it moved some heavy elements' by next to nothing, and Bi's in Bi₂Se₃ by over half.", "The remaining notes are on the crystal's structure and ground state.", "The gap in r²SCAN is typically 20 to 30% too narrow, by our tests.", "With spin–orbit coupling a gap in r²SCAN is usually too narrow, so it needn't be nearer the real one than the gap without."], "structure": {"cell": {"a": 6.947, "b": 12.173, "c": 6.746, "beta": 109.41}, "sites": [["Li", "2a", 0, 0, 0], ["Li", "4g", 0, 0.3545, 0], ["Ca", "4h", 0, 0.1695, 0.5], ["Ta", "2d", 0, 0.5, 0.5], ["Se", "4i", 0.2718, 0, 0.7376], ["Se", "8j", 0.2293, 0.3508, 0.7477]], "relaxed_in": "r²SCAN", "starting_structure": "a calculated one from the Alexandria database"}, "values": {"sites": {"Li1": {"Vzz_1e21_V_per_m2": 0.1, "asymmetry": 0.05, "Vzz_axis": "towards a neighbouring Se", "isotope": "7Li", "quadrupole_coupling_size_MHz": 0.096, "highest_NQR_line_MHz": 0.048}, "Li2": {"Vzz_1e21_V_per_m2": -0.067, "asymmetry": 0.33, "Vzz_axis": "towards a neighbouring Se", "isotope": "7Li", "quadrupole_coupling_size_MHz": 0.065, "highest_NQR_line_MHz": 0.033}, "Ca": {"Vzz_1e21_V_per_m2": -0.27, "asymmetry": 0.55, "isotope": "43Ca", "quadrupole_coupling_size_MHz": 0.271, "highest_NQR_line_MHz": 0.056}, "Ta": {"Vzz_1e21_V_per_m2": -3.45, "asymmetry": 0.46, "isotope": "181Ta", "quadrupole_coupling_size_MHz": 265, "highest_NQR_line_MHz": 55.5}, "Se1": {"Vzz_1e21_V_per_m2": 8.22, "asymmetry": 0.15}, "Se2": {"Vzz_1e21_V_per_m2": 8.31, "asymmetry": 0.09}}}, "ground_state": {"method": "r²SCAN", "program": "dft", "energy_above_hull_meV_per_atom": 38, "magnetic_order": "none"}, "run_times": {"this_property": ["r²SCAN single point with electric field gradients (12 atoms, 135 k-points): 30 s on 4 vCPUs (Intel Xeon)."]}}